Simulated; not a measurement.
{"formula": "RbAgZrSe3", "space_group": "P2_1/m", "property": "refractive index and optical absorption", "method": {"name": "r²SCAN+rVV10 by independent particles, moved to HSE06's gap, without excitons, local fields, phonons or spin–orbit coupling", "program": "dft", "known_error": "In our tests on 54 crystals with direct gaps over 1.2 eV, it missed the refractive index measured below the gap by 3% on average, while Abbe numbers were about a quarter too high, and absorption near the edge was often only half the measured."}, "notes": ["The onsets share the error of HSE06's gap. In our tests on nine compounds of Cu with an early transition metal, HSE06 was usually too wide, by 0.3 eV on average, and in two such oxides of Ag it was within 0.25.", "The remaining notes are on the crystal's structure and ground state.", "r²SCAN+rVV10 puts Cu's and Ag's filled d levels too high, so such a compound's gap is typically 0.6 to 1.1 eV too narrow, and can close."], "caution": "Some of these results are doubtful; see the notes after them.", "values": {"refractive_index_at_long_wavelengths": 2.66, "electronic_permittivity": 7.1, "refractive_index_at_589_nm": 3.17, "refractive_index_at_589_nm_by_polarisation": {"at 19° from a": 2.78, "at 40° from c": 3.17, "along b": 3.53}, "birefringence_at_long_wavelengths": 0.287, "birefringence_at_589_nm": 0.741, "abbe_number": null, "onset_of_direct_absorption_at_1_per_μm_eV": 1.61, "onset_above_band_gap_eV": 0.4, "onset_of_direct_absorption_at_10_per_μm_eV": 2.55, "direct_absorption_at_589_nm_per_μm": 4.4, "efficiency_of_an_ideal_solar_cell_0.5_μm_thick_by_direct_absorption_percent": 20.7}, "structure": {"cell": {"a": 8.643, "b": 3.993, "c": 9.975, "beta": 110.81}, "sites": [["Rb", "2e", 0.2419, 0.25, 0.2737], ["Ag", "2e", 0.0736, 0.25, 0.6037], ["Zr", "2e", 0.6895, 0.25, 0.1585], ["Se", "2e", 0.112, 0.25, 0.8747], ["Se", "2e", 0.5367, 0.25, 0.8646], ["Se", "2e", 0.7386, 0.25, 0.4354]], "relaxed_in": "r²SCAN+rVV10", "starting_structure": "a calculated one, made by putting other elements into a structure from the Materials Project or the Crystallography Open Database and relaxing it with the learned potential PET-OMat"}, "ground_state": {"method": "r²SCAN+rVV10", "program": "dft", "energy_above_hull_meV_per_atom": 0, "magnetic_order": "none"}, "notes_on_the_results": {"notes": ["Every transition is moved up by 0.46 eV, which makes the least direct gap 1.32 eV, as in HSE06. The band gap in HSE06 is 1.21 eV, and without phonons nothing is absorbed between the two.", "The transition across r²SCAN+rVV10's least direct gap, at Γ, is forbidden or nearly so: its Kane energy 2|p|²/m is under 0.01 eV. The first transition at that point whose mean Kane energy is 1 eV or more lies 1.05 eV higher.", "Some polarisation reaches 1 per μm at 1.52 eV, and at 2.16 eV all of them do, a spread of 0.64 eV. The first polarisation lies along b and the last at 17° from a, 90° apart.", "Up to 8 eV, the mean ε₂, smoothed by 0.1 eV, has peaks of 9.5 at 3.4 eV, 8.7 at 5.3 eV and 6.8 at 6.4 eV.", "Light of 589 nm lies above the direct gap, so the index there is the real part of a complex one, which we haven't tested and which can change fast with the wavelength. The mean index rises by 0.2905 from 656 to 486 nm, for an Abbe number of 7.5, which doesn't count, since the crystal absorbs at or near those wavelengths.", "Sunlight (AM1.5G) offers 39.4 mA/cm² above the band gap of 1.21 eV, of which a film 500 nm thick on a mirror, with no reflection at its front, absorbs 24.8 by direct transitions. With only the radiative loss of a perfect absorber with that gap, a film's efficiency would be 20.7%."]}, "run_times": {"this_property": ["HSE06 single point with band energies (12 atoms, 48 k-points, bands at 3 k-points): 42 s on 16 vCPUs (Intel Xeon).", "HSE06 single point (12 atoms, 48 k-points): 25 s on 16 vCPUs (Intel Xeon).", "r²SCAN+rVV10 single point with independent-particle optics (12 atoms, 120 k-points, 60-point k-mesh for the optics, 156 bands, k·p interpolation between the k-points): 33 s on 16 vCPUs (Intel Xeon).", "r²SCAN+rVV10 single point with independent-particle optics (12 atoms, 120 k-points, 1 k-point for the optics, 29 empty bands): 24 s on 16 vCPUs (Intel Xeon).", "Together these used 33 vCPU-minutes."]}}